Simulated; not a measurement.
{"material": "amorphous SiO₂/largely crystalline HfO₂ with an oxide layer of 50% Rb and 50% Zr", "family": "dipole layers between amorphous silica and largely crystalline hafnia", "design": {"dopant": "Rb", "codopant": "Zr", "share": 50}, "added_cations_1e14_per_cm2": {"Rb": 3.63, "Zr": 3.63}, "method": "Learned potentials made this structure. NEP89 quenched the two films, and PET-MAD relaxed them, and then, with every mass set to 25 u, melted the middle of the stack at 5000 K, held it at 3200 K for 4.5 ps, cooled it to 1400 K in 9 ps and then to 100 K, and relaxed it. r²SCAN at 500 eV (PAW, Γ point, dipole correction) then relaxed it for up to 12 steps, towards 0.12 eV/Å. Atoms tagged 0 stayed where the potentials put them, and those tagged 2 moved as one body. The undoped stacks' and crystalline oxides' values were calculated beforehand in the DFT code, with the same PAW files. A threshold shift is the vacuum step of a blank, which is the same stack with a layer of HfO₂, less this stack's.", "check_against_measurements": "This method missed its check: for six elements, differences between mean shifts were 0.32 V off, where 0.25 was allowed and predicting no change gives 0.44. That supports a large change's direction, and not its size. The other quantities are unchecked. No measured shift was compared for Rb. No measured shift was compared for Zr.", "limits": "There is no silicon channel, gate metal or fixed charge, and the layer was put at the interface by hand. The potentials have no explicit long-range electrostatics. PET-MAD's energies favour large dipoles more than r²SCAN's do, so it probably exaggerates differences between layers. The slab's free faces can set its gap. The melt's height is fixed by an assumed volume for each oxide, which the added thickness mostly repeats.", "note": "This is one small glass. Its step scatters from glass to glass by 0.6 to 1.2 V, depending on the layer, so only the mean of many is a prediction. A state's shares are as the DFT code divides it among the atoms, and another division would give other shares.", "zero_of_the_shifts": "The blank only adds HfO₂ to HfO₂, which should shift nothing, yet its vacuum step lies 0.26 ± 0.05 V from that of the stack with no layer, for an unknown cause. So the zero of these shifts is unsure by about that much, and those from the blank were mostly more negative than the measured ones.", "threshold_shift_of_all_cells_V": {"mean": -1.13, "standard_error": 0.084, "cells": 127, "mean_from_the_stack_with_no_layer": -0.869}, "r2SCAN": {"vacuum_step_hafnia_less_silica_eV": -0.46, "slab_gap_eV": 4.204, "highest_filled_state_shares": {"O": 0.94, "Si": 0.05, "Hf": 0.0, "Zr": 0.0, "Rb": 0.01}, "lowest_empty_state_shares": {"O": 0.53, "Si": 0.07, "Hf": 0.22, "Zr": 0.06, "Rb": 0.12}, "threshold_shift_V": -0.308, "largest_force_left_eV_per_angstrom": 0.051, "dopants": {"Rb": {"effective_coordination_number": 5.1, "oxygen_bond_angstrom": 2.849, "share_of_its_oxygens_on_Si": 0.68, "share_of_its_oxygens_on_Hf": 0.37}, "Zr": {"effective_coordination_number": 5.43, "oxygen_bond_angstrom": 2.083, "share_of_its_oxygens_on_Si": 0.3, "share_of_its_oxygens_on_Hf": 0.7}}, "Si_O_Si_bridges": 44, "oxygens_on_one_Si": 8, "O_O_bonds": 0}, "structure_from_the_learned_potentials": {"cell_angstrom": [10.5, 10.5, 29.0], "elements": "O Si Si O O Si Si O O Si O O O O O O Si Si O O O O O Si O O O O O Si O O Si Si Si O O O O O Si O Si O O Si O Si O O O O O O Si Si Si O Si O Si O O O O O Si Si Si O O O O O Hf O O O O O Hf O Hf O Hf O O O O Hf O O O O O Hf O Hf Hf O Hf O O Hf Hf O O O O Hf O O Hf O O Hf Hf O Hf Hf O Hf Hf O O O Hf O O O O Hf O Hf O O Hf Hf O O O O O O O Zr O Rb Zr O Rb O O Zr Zr Rb O O O Rb O O", "tags": "100010010110110111110011000011111010011100101100100110011100101100100111222212212121221211222221122221211212112212211212111111212112211222111111111111111111111111", "positions_angstrom": [[10.142, 5.016, 11.714], [0.858, 0.258, 6.464], [0.683, 7.931, 6.116], [0.767, 7.976, 7.746], [4.968, 0.457, 11.18], [5.648, 7.048, 6.37], [1.409, 3.101, 6.529], [4.6, 5.663, 12.735], [6.904, 7.275, 5.318], [1.112, 4.82, 11.136], [9.637, 9.707, 12.547], [8.52, 2.298, 7.991], [1.119, 2.736, 13.944], [2.269, 0.928, 10.216], [2.857, 6.079, 7.836], [8.847, 1.205, 14.365], [3.261, 5.13, 13.504], [3.617, 1.368, 11.099], [8.692, 7.695, 11.158], [2.142, 8.358, 9.594], [10.346, 3.455, 6.271], [1.143, 9.414, 5.582], [1.175, 3.308, 10.585], [9.036, 9.272, 11.125], [4.306, 6.373, 5.715], [8.108, 4.556, 6.77], [7.948, 8.412, 7.403], [8.141, 2.042, 5.518], [7.674, 10.174, 11.151], [7.754, 2.695, 9.401], [7.652, 5.253, 11.733], [2.126, 5.091, 12.349], [4.655, 6.913, 11.58], [8.178, 8.204, 5.782], [6.349, 0.156, 10.377], [1.36, 10.481, 7.987], [1.685, 6.778, 5.588], [3.715, 2.751, 10.162], [6.115, 9.471, 9.319], [0.433, 10.007, 14.558], [8.206, 0.493, 6.072], [6.148, 6.028, 7.519], [8.81, 4.137, 11.966], [6.993, 0.261, 7.167], [2.672, 6.038, 14.719], [9.379, 10.2, 14.116], [1.627, 2.932, 8.116], [8.802, 3.104, 6.595], [10.147, 9.47, 9.889], [5.395, 8.51, 7.1], [6.852, 3.969, 9.021], [8.624, 3.004, 10.755], [3.828, 6.431, 10.238], [9.749, 0.4, 6.586], [2.838, 5.842, 6.242], [2.151, 2.494, 9.6], [7.641, 6.526, 10.725], [6.16, 7.083, 10.95], [6.639, 9.308, 7.835], [1.596, 1.596, 5.896], [2.648, 2.243, 14.036], [2.412, 4.269, 5.956], [4.09, 8.198, 12.253], [6.701, 1.538, 9.683], [9.667, 7.594, 5.593], [8.064, 9.692, 5.077], [2.553, 6.75, 9.324], [0.899, 9.18, 8.837], [7.376, 5.182, 8.087], [8.12, 6.125, 9.2], [8.649, 4.798, 19.906], [1.31, 5.892, 9.946], [4.723, 6.56, 22.112], [4.393, 8.309, 23.922], [3.244, 10.06, 23.497], [7.202, 4.81, 23.876], [8.995, 6.596, 18.159], [9.646, 8.313, 23.92], [7.244, 10.063, 21.917], [0.124, 1.396, 16.476], [0.581, 1.31, 22.39], [3.558, 3.628, 14.118], [5.837, 4.809, 22.398], [8.702, 8.304, 19.996], [3.247, 3.059, 23.494], [1.95, 4.815, 23.873], [3.82, 10.121, 18.175], [7.25, 6.554, 21.915], [0.946, 3.087, 18.383], [7.67, 10.024, 19.92], [4.72, 3.06, 22.104], [4.719, 10.063, 22.112], [9.972, 6.563, 22.107], [1.948, 1.31, 23.863], [9.645, 4.815, 23.923], [2.428, 10.088, 19.776], [6.164, 6.452, 18.329], [8.5, 6.56, 23.5], [5.835, 1.312, 22.401], [9.643, 1.306, 23.918], [8.499, 3.061, 23.505], [8.289, 9.294, 14.928], [1.995, 3.064, 21.91], [2.33, 3.068, 19.801], [4.934, 4.798, 18.663], [7.251, 3.06, 21.918], [0.915, 1.292, 20.242], [9.971, 3.064, 22.114], [1.066, 6.382, 18.15], [10.217, 1.398, 18.524], [9.965, 10.06, 22.102], [7.204, 8.31, 23.868], [10.085, 4.709, 18.356], [1.995, 10.057, 21.909], [1.999, 6.56, 21.91], [7.553, 3.037, 19.779], [7.572, 6.549, 19.784], [4.39, 1.314, 23.922], [5.026, 8.325, 18.416], [3.247, 6.559, 23.498], [0.866, 4.865, 20.236], [7.23, 10.0, 16.586], [2.255, 6.53, 19.808], [6.234, 3.249, 18.257], [3.747, 3.115, 18.207], [3.646, 6.537, 17.877], [0.586, 4.814, 22.395], [3.445, 4.878, 20.034], [1.952, 8.312, 23.867], [8.714, 1.239, 20.002], [3.42, 8.248, 19.846], [8.498, 10.059, 23.499], [7.201, 1.314, 23.877], [10.181, 8.235, 18.438], [6.126, 8.248, 20.227], [4.392, 4.806, 23.917], [0.585, 8.314, 22.392], [5.833, 8.311, 22.398], [6.13, 1.409, 20.193], [8.886, 9.966, 17.978], [9.991, 4.422, 16.28], [2.954, 8.755, 15.928], [0.872, 8.246, 20.137], [3.443, 1.332, 19.98], [6.001, 8.499, 16.56], [2.209, 7.041, 16.402], [8.781, 3.68, 13.499], [4.834, 9.743, 14.16], [10.005, 2.823, 15.061], [6.321, 10.042, 18.498], [1.488, 8.178, 12.577], [6.127, 4.795, 20.306], [8.919, 2.957, 18.223], [4.994, 1.398, 18.394], [1.539, 10.258, 16.148], [6.255, 2.755, 14.309], [3.229, 1.544, 12.656], [1.056, 10.147, 18.246], [2.831, 1.16, 15.215], [8.067, 6.478, 15.435], [0.516, 8.238, 16.546], [6.023, 1.04, 16.487]]}, "structure_after_r2SCAN": {"cell_angstrom": [10.5, 10.5, 29.0], "elements": "O Si Si O O Si Si O O Si O O O O O O Si Si O O O O O Si O O O O O Si O O Si Si Si O O O O O Si O Si O O Si O Si O O O O O O Si Si Si O Si O Si O O O O O Si Si Si O O O O O Hf O O O O O Hf O Hf O Hf O O O O Hf O O O O O Hf O Hf Hf O Hf O O Hf Hf O O O O Hf O O Hf O O Hf Hf O Hf Hf O Hf Hf O O O Hf O O O O Hf O Hf O O Hf Hf O O O O O O O Zr O Rb Zr O Rb O O Zr Zr Rb O O O Rb O O", "tags": "100010010110110111110011000011111010011100101100100110011100101100100111222212212121221211222221122221211212112212211212111111212112211222111111111111111111111111", "positions_angstrom": [[10.368, 5.02, 11.786], [0.858, 0.258, 6.464], [0.683, 7.931, 6.116], [0.767, 7.976, 7.746], [5.054, 0.416, 11.096], [5.648, 7.048, 6.37], [1.409, 3.101, 6.529], [4.926, 5.629, 12.45], [6.904, 7.275, 5.318], [1.303, 4.813, 11.133], [9.936, 9.84, 12.392], [8.52, 2.298, 7.991], [1.457, 2.782, 13.862], [2.348, 0.915, 10.156], [2.857, 6.079, 7.836], [9.189, 0.989, 14.626], [3.635, 5.139, 13.295], [3.744, 1.356, 10.954], [8.892, 7.674, 11.166], [2.157, 8.383, 9.586], [10.346, 3.455, 6.271], [1.143, 9.414, 5.582], [1.334, 3.307, 10.584], [9.156, 9.269, 11.123], [4.306, 6.373, 5.715], [8.108, 4.556, 6.77], [7.948, 8.412, 7.403], [8.141, 2.042, 5.518], [7.721, 10.057, 11.266], [7.831, 2.741, 9.416], [7.888, 5.27, 11.762], [2.41, 5.09, 12.245], [4.894, 6.944, 11.408], [8.178, 8.204, 5.782], [6.477, 0.115, 10.408], [1.36, 10.481, 7.987], [1.685, 6.778, 5.588], [3.839, 2.7, 9.961], [6.218, 9.461, 9.335], [1.03, 10.144, 14.237], [8.206, 0.493, 6.072], [6.148, 6.028, 7.519], [9.035, 4.126, 11.966], [6.993, 0.261, 7.167], [3.186, 6.12, 14.483], [9.928, 10.147, 14.018], [1.627, 2.932, 8.116], [8.802, 3.104, 6.595], [10.119, 9.508, 9.797], [5.395, 8.51, 7.1], [6.852, 3.969, 9.021], [8.796, 3.089, 10.685], [3.971, 6.539, 10.11], [9.749, 0.4, 6.586], [2.838, 5.842, 6.242], [2.234, 2.476, 9.548], [7.864, 6.496, 10.692], [6.38, 7.061, 10.749], [6.639, 9.308, 7.835], [1.596, 1.596, 5.896], [2.995, 2.316, 13.897], [2.412, 4.269, 5.956], [4.391, 8.214, 12.153], [6.899, 1.52, 9.814], [9.667, 7.594, 5.593], [8.064, 9.692, 5.077], [2.619, 6.793, 9.301], [0.899, 9.18, 8.837], [7.376, 5.182, 8.087], [8.268, 6.055, 9.155], [9.51, 4.852, 19.58], [1.425, 5.913, 9.965], [5.633, 6.64, 21.784], [5.303, 8.389, 23.595], [4.154, 10.14, 23.169], [8.111, 4.89, 23.548], [9.81, 6.68, 17.871], [10.556, 8.392, 23.592], [8.154, 10.143, 21.589], [0.834, 1.437, 16.23], [1.49, 1.39, 22.062], [3.932, 3.675, 13.947], [6.747, 4.889, 22.07], [9.562, 8.388, 19.712], [4.157, 3.139, 23.166], [2.859, 4.895, 23.545], [4.651, 10.183, 17.872], [8.16, 6.634, 21.587], [1.76, 3.168, 18.068], [8.512, 10.109, 19.583], [5.63, 3.14, 21.776], [5.629, 10.142, 21.784], [10.881, 6.643, 21.779], [2.858, 1.39, 23.535], [10.555, 4.895, 23.595], [3.288, 10.168, 19.457], [7.005, 6.529, 17.985], [9.41, 6.64, 23.172], [6.745, 1.392, 22.074], [10.553, 1.386, 23.59], [9.408, 3.141, 23.177], [9.052, 9.026, 14.775], [2.905, 3.144, 21.582], [3.182, 3.162, 19.465], [5.774, 4.886, 18.345], [8.16, 3.14, 21.591], [1.801, 1.377, 19.928], [10.881, 3.144, 21.787], [1.867, 6.487, 17.868], [11.05, 1.466, 18.269], [10.875, 10.14, 21.774], [8.114, 8.389, 23.541], [10.918, 4.799, 18.073], [2.905, 10.137, 21.582], [2.909, 6.639, 21.582], [8.387, 3.107, 19.442], [8.414, 6.627, 19.458], [5.299, 1.394, 23.594], [5.868, 8.425, 18.083], [4.157, 6.639, 23.17], [1.748, 4.942, 19.909], [8.024, 10.148, 16.25], [3.125, 6.623, 19.496], [7.063, 3.338, 17.92], [4.57, 3.221, 17.871], [4.462, 6.644, 17.564], [1.496, 4.894, 22.068], [4.315, 4.968, 19.721], [2.862, 8.392, 23.539], [9.572, 1.329, 19.712], [4.289, 8.328, 19.549], [9.408, 10.139, 23.171], [8.111, 1.394, 23.55], [10.986, 8.319, 18.17], [7.012, 8.338, 19.88], [5.301, 4.886, 23.589], [1.494, 8.393, 22.064], [6.743, 8.391, 22.07], [7.003, 1.486, 19.866], [9.698, 10.046, 17.682], [10.69, 4.552, 16.011], [3.665, 8.868, 15.626], [1.745, 8.332, 19.826], [4.301, 1.424, 19.645], [6.749, 8.642, 16.229], [2.965, 7.15, 16.151], [9.052, 3.512, 13.442], [5.483, 9.77, 13.911], [10.413, 2.851, 15.065], [7.159, 10.151, 18.158], [1.766, 8.095, 12.524], [7.004, 4.878, 19.967], [9.724, 2.999, 17.844], [5.808, 1.477, 18.076], [2.183, 10.285, 15.853], [6.518, 2.719, 14.074], [3.415, 1.647, 12.478], [1.864, 10.217, 17.957], [3.408, 1.25, 15.016], [8.504, 6.432, 15.314], [1.254, 8.328, 16.241], [6.69, 1.116, 16.184]]}, "run_times": ["melt and quench of 2 cells with the learned potential PET-MAD, 64 runs (162 atoms): 2,123 to 4,220 s each on 4 vCPUs (AMD EPYC, Intel Xeon).", "r²SCAN relaxation, 127 runs (162 atoms): 100 to 1,238 s each on 16 vCPUs (AMD EPYC, Intel Xeon).", "HSE06 single point, 4 runs (162 atoms): 411 to 592 s each on 16 vCPUs (AMD EPYC)."]}